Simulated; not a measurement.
{"material": "amorphous B₁O₀.₉₁N₀.₃₉ on 4H-SiC", "family": "amorphous insulators on GaN and silicon carbide", "design": {"channel": "4H-SiC", "host": "B", "guest": null, "share": 0.4, "nitrogen": 0.3}, "what": "one cell of amorphous B₁O₀.₉₁N₀.₃₉", "formula": "B59N23O54", "method": "Quenched from the melt with the learned potential PET-MAD, which also gave the vibrations, and relaxed with its cell in r²SCAN (our DFT code). The gap with vibrations is from one snapshot, so its difference from the gap at rest is noisy. A gap is at Γ. It passes over one filled level for every 20 anions, and up to as many empty ones that are spread over fewer than ten atoms. The optical permittivity is from r²SCAN in VASP.", "check_against_measurements": {"summary": "Barriers for holes were compared with 18 photoemission values from three groups, mostly of simple oxides on GaN. A change of insulator within one group's values was 0.63 eV off, against 1.03 eV for predicting no change, but among the metal oxides alone it was hardly better than predicting no change. Barriers for electrons failed the same check (1.6 eV off, no better than no change), and oxynitrides, the interface's own dipole and the other properties are unchecked.", "properties": {"barrier for holes": {"bar": "missed, with an error in a change of 0.63 eV, where 0.5 was allowed and predicting no change gives 1.03", "least_change_taken_as_resolved": "0.65 eV"}}, "failed": {"barrier for electrons": "an error in a change of 1.63 eV, against a bar of 0.50 and 1.60 for predicting no change"}}, "known_limit": "Against 12 measured cases on GaN and SiC, ten of this method's conduction edges were within about 0.8 eV, as often high as low. MgO's was about 3 eV too low, and that of an oxide of Al and Ti 1.5 eV too high. So a change in the barrier for electrons between insulators was no better than predicting none.", "caveats": ["By our own rule, a cell is partly crystallised if its cations' strongest Bragg peak is over half a perfect crystal's. Glassy ones have 0.15 to 0.4 of it, and some lie between.", "The hybrid's gaps of these glasses can miss those of real films by about 2 eV either way. Silica's is 9.9 eV against a measured 8.9 (Afanas'ev and Stesmans, 2000), and MgO's barriers on GaN are 2.3 eV for holes and 0.1 for electrons, against a measured 1.2 and 2.8 (Supardan and colleagues, 2019)."], "quench_ps": 14.4, "partly_crystallised": false, "density_g_cm3": 1.743, "optical_permittivity_zz": 2.373, "gap_ev": {"r2scan": 5.128, "hse06": 6.074, "dielectric_dependent_pbe0": 8.406, "dielectric_dependent_pbe0_with_vibrations": 8.139}, "cations": {"B": {"anions_around": 2.915, "median_bond_angstrom": 1.379}}, "largest_force_left_ev_angstrom": 0.021, "structure_from_learned_potential": {"lattice_angstrom": [[11.999, 0.0, 0.0], [0.0, 11.999, 0.0], [0.0, 0.0, 11.999]], "sites_fractional": [["O", 0.6016, 0.0918, 0.4638], ["O", 0.8151, 0.2643, 0.8202], ["N", 0.6525, 0.5107, 0.8082], ["B", 0.6101, 0.1173, 0.9917], ["O", 0.5026, 0.344, 0.0613], ["B", 0.3997, 0.3981, 0.0588], ["B", 0.8467, 0.8727, 0.1432], ["O", 0.3904, 0.7727, 0.801], ["N", 0.3142, 0.4192, 0.9797], ["O", 0.9492, 0.5793, 0.4809], ["O", 0.7267, 0.2407, 0.5017], ["B", 0.7553, 0.1665, 0.1233], ["B", 0.2728, 0.1314, 0.8409], ["O", 0.6587, 0.118, 0.0974], ["B", 0.9461, 0.0699, 0.9146], ["B", 0.1103, 0.7682, 0.6688], ["O", 0.3729, 0.51, 0.8076], ["B", 0.1928, 0.082, 0.1737], ["O", 0.2339, 0.5405, 0.1264], ["B", 0.2134, 0.9368, 0.6637], ["B", 0.6014, 0.6334, 0.0854], ["O", 0.256, 0.3531, 0.7926], ["B", 0.2188, 0.4759, 0.0326], ["O", 0.5433, 0.8986, 0.8065], ["O", 0.1477, 0.9826, 0.7452], ["B", 0.376, 0.0805, 0.6658], ["N", 0.8145, 0.4125, 0.144], ["O", 0.8943, 0.9344, 0.0599], ["B", 0.2153, 0.3862, 0.6896], ["O", 0.3991, 0.9059, 0.943], ["O", 0.7169, 0.4013, 0.9625], ["O", 0.113, 0.4584, 0.9918], ["B", 0.3174, 0.4238, 0.858], ["N", 0.3767, 0.6406, 0.2453], ["B", 0.6698, 0.5034, 0.9229], ["O", 0.9273, 0.6547, 0.7642], ["O", 0.4721, 0.1164, 0.6141], ["B", 0.9389, 0.23, 0.0475], ["B", 0.4983, 0.6564, 0.2676], ["B", 0.0458, 0.4545, 0.9009], ["B", 0.5773, 0.8602, 0.7046], ["B", 0.4994, 0.0782, 0.51], ["B", 0.6841, 0.3181, 0.5634], ["N", 0.9868, 0.297, 0.1361], ["O", 0.8849, 0.7673, 0.1635], ["B", 0.4723, 0.9105, 0.2211], ["B", 0.1227, 0.1566, 0.999], ["N", 0.4027, 0.4484, 0.1694], ["N", 0.1041, 0.6492, 0.6605], ["O", 0.0017, 0.7791, 0.0011], ["O", 0.9452, 0.0448, 0.2784], ["N", 0.7493, 0.6361, 0.4279], ["O", 0.0029, 0.2394, 0.5373], ["B", 0.9016, 0.3318, 0.807], ["O", 0.0095, 0.6235, 0.1254], ["B", 0.1672, 0.569, 0.5931], ["O", 0.4272, 0.8245, 0.2841], ["B", 0.0143, 0.575, 0.2284], ["O", 0.0556, 0.63, 0.3193], ["B", 0.0895, 0.2528, 0.182], ["B", 0.3368, 0.5482, 0.7057], ["O", 0.8393, 0.0819, 0.885], ["N", 0.8137, 0.2343, 0.0308], ["N", 0.0003, 0.9595, 0.8922], ["B", 0.9677, 0.7242, 0.0963], ["N", 0.6421, 0.5858, 0.0012], ["O", 0.8374, 0.9707, 0.5963], ["B", 0.6722, 0.8826, 0.264], ["O", 0.423, 0.0214, 0.4477], ["N", 0.1375, 0.3148, 0.6336], ["O", 0.385, 0.638, 0.6569], ["B", 0.7143, 0.4262, 0.1971], ["B", 0.9919, 0.963, 0.3434], ["O", 0.579, 0.9417, 0.2378], ["N", 0.153, 0.1774, 0.1161], ["B", 0.9295, 0.3924, 0.1785], ["B", 0.0163, 0.3059, 0.6335], ["N", 0.405, 0.955, 0.1331], ["B", 0.0514, 0.5912, 0.4258], ["N", 0.3057, 0.9989, 0.6134], ["B", 0.6612, 0.6951, 0.3784], ["O", 0.8187, 0.8163, 0.7272], ["B", 0.432, 0.7286, 0.7038], ["O", 0.1193, 0.2701, 0.2919], ["B", 0.1202, 0.2492, 0.5343], ["B", 0.3359, 0.5448, 0.1844], ["B", 0.5157, 0.4045, 0.1647], ["N", 0.7991, 0.0723, 0.4171], ["O", 0.2666, 0.805, 0.1709], ["O", 0.661, 0.1641, 0.9037], ["N", 0.6121, 0.4214, 0.2281], ["B", 0.4452, 0.8596, 0.8512], ["O", 0.0923, 0.917, 0.3179], ["O", 0.5621, 0.6868, 0.1711], ["O", 0.5109, 0.062, 0.9822], ["O", 0.1912, 0.2014, 0.4611], ["O", 0.3536, 0.126, 0.7682], ["N", 0.025, 0.8261, 0.7318], ["B", 0.8441, 0.0929, 0.3064], ["B", 0.3473, 0.7555, 0.2341], ["O", 0.2477, 0.934, 0.4312], ["B", 0.9677, 0.8881, 0.9826], ["B", 0.7783, 0.355, 0.0394], ["O", 0.1456, 0.5625, 0.4814], ["B", 0.0564, 0.9253, 0.7907], ["B", 0.0301, 0.6063, 0.7477], ["O", 0.9568, 0.3818, 0.8971], ["B", 0.185, 0.977, 0.3485], ["N", 0.0018, 0.1552, 0.9807], ["B", 0.2904, 0.912, 0.1364], ["N", 0.2025, 0.1407, 0.9183], ["O", 0.0684, 0.522, 0.8123], ["N", 0.2466, 0.494, 0.6475], ["O", 0.6802, 0.803, 0.343], ["O", 0.1989, 0.8289, 0.6294], ["O", 0.9817, 0.4672, 0.2459], ["O", 0.9383, 0.3513, 0.699], ["N", 0.2049, 0.0847, 0.2941], ["O", 0.205, 0.9832, 0.116], ["B", 0.776, 0.8993, 0.6604], ["B", 0.6493, 0.4565, 0.7168], ["B", 0.8477, 0.6087, 0.4529], ["O", 0.9426, 0.9305, 0.4403], ["B", 0.1737, 0.1873, 0.3482], ["B", 0.7047, 0.1344, 0.463], ["O", 0.5565, 0.6469, 0.3627], ["B", 0.4441, 0.9803, 0.0199], ["O", 0.664, 0.9102, 0.6523], ["O", 0.7959, 0.1624, 0.2295], ["N", 0.647, 0.3984, 0.6214], ["O", 0.5193, 0.779, 0.6498], ["O", 0.7636, 0.9178, 0.204], ["B", 0.92, 0.7672, 0.7423], ["B", 0.7783, 0.1845, 0.9017], ["B", 0.3269, 0.9836, 0.4956], ["B", 0.8571, 0.9911, 0.4865]]}, "structure_after_r2scan": {"lattice_angstrom": [[12.026, -0.214, -0.284], [-0.214, 12.318, 0.26], [-0.284, 0.26, 11.744]], "sites_fractional": [["O", 0.637, 0.1098, 0.5303], ["O", 0.8028, 0.2542, 0.8057], ["N", 0.6536, 0.4776, 0.774], ["B", 0.6082, 0.1136, 0.9962], ["O", 0.483, 0.3332, 0.0581], ["B", 0.3836, 0.3876, 0.0581], ["B", 0.8593, 0.8718, 0.1378], ["O", 0.3709, 0.7865, 0.8234], ["N", 0.2911, 0.4028, 0.9801], ["O", 0.9639, 0.5712, 0.4633], ["O", 0.7238, 0.2556, 0.4325], ["B", 0.7665, 0.1614, 0.121], ["B", 0.271, 0.1298, 0.8534], ["O", 0.6626, 0.1212, 0.1036], ["B", 0.9506, 0.0745, 0.9082], ["B", 0.1103, 0.784, 0.6691], ["O", 0.3654, 0.4993, 0.8158], ["B", 0.1906, 0.083, 0.2003], ["O", 0.2275, 0.5294, 0.1187], ["B", 0.22, 0.9487, 0.6646], ["B", 0.5937, 0.6091, 0.0456], ["O", 0.2288, 0.3595, 0.7829], ["B", 0.2039, 0.4655, 0.0265], ["O", 0.5322, 0.8996, 0.857], ["O", 0.1542, 0.9936, 0.7418], ["B", 0.3838, 0.0873, 0.6847], ["N", 0.8171, 0.3992, 0.1275], ["O", 0.9139, 0.9384, 0.0613], ["B", 0.1924, 0.4089, 0.6799], ["O", 0.3706, 0.9267, 0.9557], ["O", 0.7033, 0.3797, 0.9486], ["O", 0.0978, 0.4606, 0.9786], ["B", 0.2981, 0.4156, 0.8571], ["N", 0.3821, 0.6342, 0.2226], ["B", 0.6595, 0.4761, 0.8929], ["O", 0.9314, 0.6656, 0.7631], ["O", 0.4869, 0.1206, 0.6502], ["B", 0.9434, 0.2293, 0.0374], ["B", 0.5057, 0.6403, 0.2321], ["B", 0.0292, 0.4533, 0.8839], ["B", 0.5762, 0.8653, 0.7601], ["B", 0.5328, 0.0788, 0.5578], ["B", 0.6893, 0.3258, 0.5029], ["N", 0.9923, 0.2964, 0.1265], ["O", 0.8865, 0.7647, 0.1509], ["B", 0.484, 0.9012, 0.2229], ["B", 0.1255, 0.1532, 0.0088], ["N", 0.4017, 0.446, 0.1624], ["N", 0.1027, 0.6681, 0.659], ["O", 0.0005, 0.787, 0.9889], ["O", 0.9583, 0.04, 0.3064], ["N", 0.761, 0.6132, 0.403], ["O", 0.9792, 0.2499, 0.5299], ["B", 0.8811, 0.3311, 0.7905], ["O", 0.9972, 0.6224, 0.1032], ["B", 0.1678, 0.598, 0.5919], ["O", 0.4495, 0.8045, 0.2755], ["B", 0.0143, 0.5718, 0.2081], ["O", 0.0611, 0.629, 0.2968], ["B", 0.0888, 0.2494, 0.1852], ["B", 0.3296, 0.5558, 0.7184], ["O", 0.8415, 0.0794, 0.8789], ["N", 0.818, 0.2261, 0.0204], ["N", 0.006, 0.9701, 0.8861], ["B", 0.9634, 0.7253, 0.0808], ["N", 0.6269, 0.5592, 0.9624], ["O", 0.811, 0.9753, 0.6099], ["B", 0.6859, 0.8703, 0.2502], ["O", 0.4706, 0.0093, 0.4899], ["N", 0.1082, 0.3525, 0.6119], ["O", 0.3793, 0.6519, 0.6858], ["B", 0.7184, 0.4179, 0.1771], ["B", 0.9963, 0.9644, 0.3867], ["O", 0.5938, 0.931, 0.2296], ["N", 0.1497, 0.1709, 0.1302], ["B", 0.9341, 0.3873, 0.1641], ["B", 0.9893, 0.3274, 0.6156], ["N", 0.4035, 0.9588, 0.1515], ["B", 0.0625, 0.6027, 0.4098], ["N", 0.3193, 0.0061, 0.6233], ["B", 0.6748, 0.6725, 0.3491], ["O", 0.8246, 0.822, 0.7478], ["B", 0.4254, 0.7386, 0.7385], ["O", 0.1145, 0.2689, 0.2984], ["B", 0.0962, 0.2663, 0.5331], ["B", 0.3346, 0.538, 0.1718], ["B", 0.5121, 0.3994, 0.1536], ["N", 0.8009, 0.0733, 0.4221], ["O", 0.2684, 0.8044, 0.1878], ["O", 0.6595, 0.145, 0.9009], ["N", 0.6171, 0.416, 0.206], ["B", 0.4238, 0.871, 0.8793], ["O", 0.1017, 0.9263, 0.3916], ["O", 0.559, 0.6657, 0.1279], ["O", 0.5019, 0.0693, 0.9954], ["O", 0.1701, 0.2059, 0.4828], ["O", 0.348, 0.1354, 0.7787], ["N", 0.0298, 0.8369, 0.7338], ["B", 0.8572, 0.0892, 0.3154], ["B", 0.3571, 0.7461, 0.2297], ["O", 0.2938, 0.941, 0.4289], ["B", 0.9753, 0.8962, 0.977], ["B", 0.7761, 0.341, 0.0245], ["O", 0.1576, 0.6049, 0.4752], ["B", 0.0621, 0.9366, 0.7873], ["B", 0.0272, 0.6158, 0.7395], ["O", 0.9397, 0.3804, 0.8824], ["B", 0.1991, 0.9854, 0.3828], ["N", 0.0067, 0.159, 0.9746], ["B", 0.2896, 0.9138, 0.1638], ["N", 0.2087, 0.1327, 0.9368], ["O", 0.0518, 0.5182, 0.7901], ["N", 0.2364, 0.5154, 0.6501], ["O", 0.6938, 0.7807, 0.319], ["O", 0.1989, 0.8454, 0.6289], ["O", 0.9875, 0.4645, 0.2287], ["O", 0.91, 0.3608, 0.6803], ["N", 0.2009, 0.0922, 0.3226], ["O", 0.203, 0.9816, 0.1568], ["B", 0.7702, 0.9057, 0.6924], ["B", 0.6554, 0.4352, 0.6767], ["B", 0.8611, 0.5941, 0.4314], ["O", 0.9294, 0.9267, 0.4712], ["B", 0.1635, 0.1896, 0.3672], ["B", 0.7176, 0.1433, 0.4606], ["O", 0.5709, 0.6248, 0.3265], ["B", 0.4298, 0.9929, 0.0349], ["O", 0.6639, 0.9213, 0.7182], ["O", 0.8212, 0.1532, 0.2244], ["N", 0.6576, 0.3927, 0.573], ["O", 0.5238, 0.7832, 0.701], ["O", 0.7778, 0.914, 0.1959], ["B", 0.9262, 0.7765, 0.7494], ["B", 0.7762, 0.174, 0.8945], ["B", 0.3622, 0.9825, 0.5131], ["B", 0.8445, 0.9894, 0.5026]]}, "run_times": ["r²SCAN and HSE06 on the channel's crystal in our DFT code (8 atoms): 8 s on 16 vCPUs (Intel Xeon).", "melt, quench and vibrations of the glass with PET-MAD, 6 runs (136 atoms): 3,403 to 3,578 s each on 4 vCPUs (AMD EPYC).", "r²SCAN relaxation of the glass in our DFT code, 6 runs (136 atoms): 225 to 454 s each on 16 vCPUs (AMD EPYC).", "levels of the glass in our DFT code, once with HSE06 and twice with dielectric-dependent PBE0, 6 runs (136 atoms): 219 to 426 s each on 16 vCPUs (AMD EPYC, Intel Xeon).", "melt and quench of the insulator on the channel with PET-MAD, 10 runs (312 atoms): 802 to 2,754 s each on 16 vCPUs (AMD EPYC, Intel Xeon).", "r²SCAN relaxation of the stack in our DFT code, 10 runs (408 atoms): 180 to 572 s each on 16 vCPUs (Intel Xeon)."]}